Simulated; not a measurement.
{"material": "amorphous SiO₂/largely crystalline HfO₂ with an oxide layer of 75% Gd and 25% Th", "family": "dipole layers between amorphous silica and largely crystalline hafnia", "design": {"dopant": "Gd", "codopant": "Th", "share": 25}, "added_cations_1e14_per_cm2": {"Gd": 5.44, "Th": 1.81}, "method": "Learned potentials made this structure. NEP89 quenched the two films, and PET-MAD relaxed them, and then, with every mass set to 25 u, melted the middle of the stack at 5000 K, held it at 3200 K for 4.5 ps, cooled it to 1400 K in 9 ps and then to 100 K, and relaxed it. r²SCAN in VASP at 420 eV (PAW, Γ point, dipole correction) then relaxed it for up to 12 steps, towards 0.12 eV/Å. Atoms tagged 0 stayed where the potentials put them, and those tagged 2 moved as one body. A threshold shift is the vacuum step of a blank, which is the same stack with a layer of HfO₂, less this stack's. The learned potential is poor for open 4f shells, so it melted Y in place of Gd, and only the DFT relaxation tells the two apart. There Gd is trivalent, with its 4f electrons held in the core, so their levels are left out of the gap. Our DFT code has no PAW file of Eu, Gd or Yb with 4f in the core, so VASP calculated these cells. The undoped ones are our DFT code's.", "check_against_measurements": "This method missed its check: for six elements, differences between mean shifts were 0.32 V off, where 0.25 was allowed and predicting no change gives 0.44. That supports a large change's direction, and not its size. The other quantities are unchecked. Measured with Gd alone, in other stacks: about −0.35 V from a cap of unknown dose, though +0.11 V without the gate's silicon overlayer (Caraveo-Frescas et al., Applied Physics Letters, 2012). No measured shift was compared for Th.", "limits": "There is no silicon channel, gate metal or fixed charge, and the layer was put at the interface by hand. The potentials have no explicit long-range electrostatics. PET-MAD's energies favour large dipoles more than r²SCAN's do, so it probably exaggerates differences between layers. The slab's free faces can set its gap. The melt's height is fixed by an assumed volume for each oxide, which the added thickness mostly repeats.", "note": "This is one small glass. Its step scatters from glass to glass by 0.6 to 1.2 V, depending on the layer, so only the mean of many is a prediction. A state's shares are of its weight inside VASP's PAW spheres, and another division would give other shares.", "zero_of_the_shifts": "The blank only adds HfO₂ to HfO₂, which should shift nothing, yet its vacuum step lies 0.26 ± 0.05 V from that of the stack with no layer, for an unknown cause. So the zero of these shifts is unsure by about that much, and those from the blank were mostly more negative than the measured ones.", "threshold_shift_of_all_cells_V": {"mean": -0.355, "standard_error": 0.073, "cells": 128, "mean_from_the_stack_with_no_layer": -0.09}, "r2SCAN": {"vacuum_step_hafnia_less_silica_eV": 0.182, "slab_gap_eV": 3.599, "highest_filled_state_shares": {"O": 0.94, "Si": 0.0, "Hf": 0.06, "Gd": 0.0, "Th": 0.0}, "lowest_empty_state_shares": {"O": 0.08, "Si": 0.02, "Hf": 0.01, "Gd": 0.1, "Th": 0.79}, "threshold_shift_V": -2.105, "largest_force_left_eV_per_angstrom": 0.291, "dopants": {"Gd": {"effective_coordination_number": 5.04, "oxygen_bond_angstrom": 2.28, "share_of_its_oxygens_on_Si": 0.54, "share_of_its_oxygens_on_Hf": 0.58}, "Th": {"effective_coordination_number": 5.62, "oxygen_bond_angstrom": 2.347, "share_of_its_oxygens_on_Si": 0.62, "share_of_its_oxygens_on_Hf": 0.31}}, "Si_O_Si_bridges": 40, "oxygens_on_one_Si": 17, "O_O_bonds": 0}, "structure_from_the_learned_potentials": {"cell_angstrom": [10.5, 10.5, 29.0], "elements": "O O O O O Si O Si O O O O Si O Si O Si O Si O O O O Si O Si Si Si O Si O O O Si O Si Si O Si Si O O Si O O Si O Si O O O O O O O Si Si O O O O Si O O O O O O Si O O Si O O O O Hf O Hf Hf Hf Hf O O O O O O O Hf O O O O O O Hf O Hf Hf O O O O O O Hf O O O O Hf O Hf O O O Hf O Hf O O O O Hf O O O O O Hf Hf Hf O O Hf Hf O O Hf O Hf Hf Hf O O O Gd O O Gd O O Gd O O Gd Th O O O O Gd Th Gd", "tags": "111010001010100110011111111010010001111111010010001100111010000001000010112111222221212221211121221211112122112121212222221122122212111112112112111111111111111111111", "positions_angstrom": [[4.061, 2.012, 9.966], [2.686, 7.664, 9.642], [6.425, 10.352, 12.629], [7.817, 4.798, 7.794], [0.645, 2.954, 9.581], [1.522, 1.25, 6.043], [5.402, 3.393, 7.537], [4.64, 0.647, 6.174], [2.178, 9.094, 14.04], [2.52, 8.545, 5.223], [4.315, 4.548, 9.61], [1.077, 5.396, 6.524], [4.305, 0.584, 9.228], [9.558, 6.74, 7.755], [8.636, 4.002, 6.638], [7.709, 9.891, 10.325], [6.328, 9.691, 11.198], [3.071, 0.876, 5.929], [10.462, 2.067, 8.397], [6.378, 3.121, 10.717], [8.141, 2.881, 16.455], [7.672, 6.775, 9.622], [9.278, 2.935, 13.987], [10.055, 8.26, 11.89], [6.857, 2.732, 14.079], [1.758, 6.839, 10.64], [8.094, 3.48, 14.971], [1.106, 8.886, 5.941], [0.25, 7.782, 13.266], [4.436, 5.568, 5.542], [0.708, 10.421, 5.48], [9.539, 0.977, 9.217], [4.964, 9.688, 5.541], [10.241, 6.297, 6.336], [1.336, 2.779, 5.438], [1.204, 7.777, 17.841], [4.777, 3.326, 10.624], [2.456, 6.86, 12.114], [2.015, 7.511, 13.674], [9.013, 0.313, 10.618], [6.053, 8.034, 11.349], [9.4, 4.894, 9.858], [2.011, 4.146, 6.07], [8.651, 1.474, 11.696], [1.316, 8.785, 7.567], [4.153, 4.334, 8.022], [0.024, 4.088, 11.962], [5.995, 3.208, 6.013], [0.04, 7.7, 5.558], [4.352, 5.691, 7.163], [0.29, 7.494, 10.666], [0.166, 6.563, 18.356], [7.597, 3.036, 5.907], [9.241, 5.176, 5.668], [2.911, 10.258, 9.073], [0.368, 4.301, 10.403], [7.332, 7.036, 11.182], [9.753, 3.099, 7.379], [1.601, 8.827, 18.973], [5.626, 4.54, 5.148], [3.855, 8.33, 7.462], [4.02, 8.399, 5.832], [4.667, 7.1, 5.096], [5.421, 1.825, 5.409], [1.115, 1.322, 7.588], [5.157, 10.194, 10.245], [2.792, 3.655, 7.423], [5.012, 0.698, 7.759], [2.661, 8.774, 8.484], [3.067, 4.83, 5.028], [6.882, 5.68, 11.942], [8.626, 5.834, 8.724], [1.493, 6.255, 14.68], [5.59, 0.492, 20.306], [2.24, 2.058, 23.971], [2.378, 5.508, 20.241], [3.434, 6.013, 15.864], [4.496, 9.795, 17.872], [7.49, 8.455, 23.544], [2.238, 5.869, 22.448], [0.489, 8.456, 23.546], [0.49, 3.205, 23.546], [7.49, 6.982, 22.156], [3.892, 1.633, 15.946], [0.489, 9.707, 21.961], [5.248, 7.141, 16.414], [0.49, 1.734, 22.156], [5.74, 7.31, 23.97], [0.49, 4.457, 21.963], [4.044, 4.491, 19.689], [9.237, 9.749, 23.917], [3.89, 2.555, 19.096], [2.224, 0.873, 17.869], [4.259, 4.703, 17.61], [9.238, 2.058, 23.969], [9.474, 9.027, 18.834], [3.99, 8.455, 23.547], [7.488, 1.732, 22.155], [10.039, 2.958, 17.357], [5.738, 5.869, 22.448], [5.784, 5.224, 20.204], [7.265, 9.698, 15.572], [7.379, 10.424, 17.88], [10.263, 4.545, 16.051], [2.239, 7.308, 23.972], [9.142, 5.888, 20.338], [5.738, 0.62, 22.445], [9.239, 7.308, 23.971], [7.742, 5.396, 18.208], [1.353, 3.804, 18.312], [3.987, 4.455, 21.965], [7.655, 4.277, 19.859], [7.489, 9.706, 21.96], [0.49, 4.991, 19.709], [3.987, 9.705, 21.962], [5.046, 4.956, 14.665], [2.237, 9.75, 23.92], [2.238, 0.62, 22.446], [0.489, 6.983, 22.157], [9.239, 0.62, 22.445], [5.739, 2.059, 23.97], [5.738, 4.501, 23.922], [3.649, 7.149, 14.163], [7.038, 2.561, 19.245], [7.489, 3.204, 23.546], [3.989, 1.733, 22.157], [9.32, 0.713, 20.369], [3.989, 6.982, 22.16], [7.487, 4.456, 21.963], [2.236, 4.5, 23.923], [9.041, 9.735, 16.776], [9.239, 5.869, 22.447], [8.488, 7.286, 18.841], [1.582, 5.32, 10.128], [10.012, 0.874, 17.765], [2.855, 2.802, 17.222], [3.783, 0.485, 19.295], [9.238, 4.498, 23.919], [2.123, 0.586, 20.383], [0.47, 10.46, 19.38], [5.74, 9.75, 23.919], [6.042, 8.867, 17.187], [7.445, 0.7, 19.65], [3.989, 3.204, 23.547], [4.276, 3.842, 12.098], [1.026, 2.315, 16.113], [2.805, 4.082, 15.493], [6.371, 5.373, 16.565], [8.546, 7.694, 12.015], [7.927, 5.102, 14.886], [7.904, 0.551, 14.018], [10.036, 9.833, 11.468], [2.237, 1.909, 13.801], [9.874, 6.545, 15.508], [0.425, 8.513, 16.557], [9.821, 0.054, 15.074], [0.95, 3.64, 14.272], [8.116, 3.609, 11.956], [6.688, 8.01, 18.865], [2.474, 7.009, 17.243], [9.566, 3.56, 19.278], [8.391, 7.63, 16.784], [4.3, 2.828, 14.223], [1.773, 0.264, 15.362], [4.763, 5.974, 12.755]]}, "structure_after_r2SCAN": {"cell_angstrom": [10.5, 10.5, 29.0], "elements": "O O O O O Si O Si O O O O Si O Si O Si O Si O O O O Si O Si Si Si O Si O O O Si O Si Si O Si Si O O Si O O Si O Si O O O O O O O Si Si O O O O Si O O O O O O Si O O Si O O O O Hf O Hf Hf Hf Hf O O O O O O O Hf O O O O O O Hf O Hf Hf O O O O O O Hf O O O O Hf O Hf O O O Hf O Hf O O O O Hf O O O O O Hf Hf Hf O O Hf Hf O O Hf O Hf Hf Hf O O O Gd O O Gd O O Gd O O Gd Th O O O O Gd Th Gd", "tags": "111010001010100110011111111010010001111111010010001100111010000001000010112111222221212221211121221211112122112121212222221122122212111112112112111111111111111111111", "positions_angstrom": [[3.936, 2.085, 9.872], [2.679, 7.666, 9.633], [6.503, 10.348, 12.601], [7.817, 4.798, 7.794], [0.597, 2.95, 9.604], [1.522, 1.25, 6.043], [5.402, 3.393, 7.537], [4.64, 0.647, 6.174], [2.126, 9.158, 13.927], [2.52, 8.545, 5.223], [4.318, 4.601, 9.591], [1.077, 5.396, 6.524], [4.263, 0.633, 9.22], [9.558, 6.74, 7.755], [8.636, 4.002, 6.638], [7.656, 9.938, 10.217], [6.318, 9.745, 11.158], [3.071, 0.876, 5.929], [10.462, 2.067, 8.397], [6.213, 3.08, 10.856], [8.268, 2.718, 16.359], [7.645, 6.801, 9.55], [9.31, 2.915, 13.888], [9.998, 8.295, 11.859], [6.905, 2.806, 14.025], [1.691, 6.868, 10.597], [8.196, 3.479, 14.948], [1.106, 8.886, 5.941], [0.194, 7.796, 13.22], [4.436, 5.568, 5.542], [0.708, 10.421, 5.48], [9.54, 0.935, 9.132], [4.964, 9.688, 5.541], [10.241, 6.297, 6.336], [1.336, 2.779, 5.438], [1.262, 7.842, 17.768], [4.638, 3.356, 10.633], [2.364, 6.878, 12.073], [1.957, 7.573, 13.626], [8.964, 0.343, 10.542], [6.015, 8.09, 11.236], [9.374, 4.905, 9.853], [2.011, 4.146, 6.07], [8.626, 1.578, 11.526], [1.316, 8.785, 7.567], [4.153, 4.334, 8.022], [0.018, 4.187, 11.961], [5.995, 3.208, 6.013], [0.04, 7.7, 5.558], [4.352, 5.691, 7.163], [0.244, 7.572, 10.605], [0.192, 6.604, 18.167], [7.597, 3.036, 5.907], [9.241, 5.176, 5.668], [2.901, 10.26, 9.056], [0.342, 4.32, 10.401], [7.282, 7.076, 11.1], [9.753, 3.099, 7.379], [1.656, 8.859, 18.937], [5.626, 4.54, 5.148], [3.855, 8.33, 7.462], [4.02, 8.399, 5.832], [4.667, 7.1, 5.096], [5.421, 1.825, 5.409], [1.115, 1.322, 7.588], [5.106, 10.326, 10.303], [2.792, 3.655, 7.423], [5.012, 0.698, 7.759], [2.661, 8.774, 8.484], [3.067, 4.83, 5.028], [6.826, 5.714, 11.836], [8.626, 5.834, 8.724], [1.493, 6.311, 14.644], [5.589, 0.646, 20.177], [2.252, 2.208, 23.804], [2.379, 5.62, 20.092], [3.451, 6.091, 15.76], [4.583, 9.869, 17.775], [7.502, 8.606, 23.377], [2.25, 6.019, 22.282], [0.501, 8.607, 23.38], [0.502, 3.355, 23.379], [7.502, 7.132, 21.989], [4.071, 1.778, 15.898], [0.501, 9.857, 21.795], [5.277, 7.242, 16.267], [0.502, 1.884, 21.989], [5.752, 7.461, 23.803], [0.502, 4.607, 21.796], [4.059, 4.608, 19.574], [9.249, 9.9, 23.75], [3.919, 2.677, 19.014], [2.427, 0.962, 17.679], [4.27, 4.799, 17.482], [9.25, 2.208, 23.803], [9.512, 9.025, 18.836], [4.002, 8.605, 23.38], [7.5, 1.883, 21.989], [10.128, 2.918, 17.322], [5.751, 6.019, 22.281], [5.815, 5.319, 20.036], [7.354, 9.816, 15.529], [7.467, 10.431, 17.855], [10.251, 4.488, 15.994], [2.251, 7.459, 23.805], [9.173, 5.974, 20.195], [5.75, 0.77, 22.278], [9.251, 7.459, 23.804], [7.823, 5.451, 18.052], [1.39, 3.838, 18.221], [3.999, 4.605, 21.798], [7.684, 4.364, 19.714], [7.501, 9.856, 21.793], [0.516, 5.061, 19.567], [3.999, 9.855, 21.796], [5.059, 5.061, 14.512], [2.249, 9.9, 23.753], [2.25, 0.77, 22.28], [0.502, 7.134, 21.99], [9.251, 0.771, 22.278], [5.751, 2.21, 23.804], [5.75, 4.651, 23.755], [3.616, 7.243, 14.081], [7.071, 2.666, 19.075], [7.501, 3.355, 23.38], [4.001, 1.883, 21.99], [9.298, 0.829, 20.251], [4.001, 7.132, 21.993], [7.499, 4.606, 21.796], [2.248, 4.65, 23.756], [9.125, 9.809, 16.744], [9.252, 6.02, 22.28], [8.47, 7.342, 18.742], [1.521, 5.36, 10.043], [10.178, 0.858, 17.768], [2.943, 2.905, 17.12], [3.799, 0.578, 19.154], [9.251, 4.649, 23.752], [2.13, 0.714, 20.228], [0.438, 10.397, 19.482], [5.752, 9.901, 23.752], [6.107, 8.935, 17.094], [7.431, 0.818, 19.554], [4.001, 3.355, 23.38], [4.029, 3.93, 12.027], [1.114, 2.36, 16.042], [2.857, 4.157, 15.377], [6.348, 5.427, 16.466], [8.496, 7.71, 11.939], [7.999, 5.096, 14.844], [8.026, 0.613, 13.968], [9.933, 9.877, 11.468], [2.299, 1.9, 13.753], [9.896, 6.539, 15.55], [0.489, 8.626, 16.522], [9.928, 0.141, 15.07], [0.996, 3.641, 14.172], [8.034, 3.658, 11.973], [6.668, 8.015, 18.76], [2.537, 7.096, 17.152], [9.592, 3.634, 19.174], [8.405, 7.768, 16.726], [4.367, 2.861, 14.11], [1.849, 0.308, 15.363], [4.666, 6.063, 12.618]]}, "run_times": ["melt and quench of 2 cells with the learned potential PET-MAD, 64 runs (165 atoms): 2,091 to 6,829 s each on 4 vCPUs (AMD EPYC, Intel Xeon).", "r²SCAN relaxation in VASP, 128 runs (165 atoms): 1,042 to 4,880 s each on 16 vCPUs (AMD EPYC, Intel Xeon).", "HSE06 single point in VASP, 4 runs (165 atoms): 1,781 to 2,546 s each on 16 vCPUs (AMD EPYC)."]}